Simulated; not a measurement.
{"formula": "K3La(PO4)2", "space_group": "P2_1/m", "property": "lattice thermal conductivity", "of": {"temperature_K": 300}, "method": {"name": "harmonic phonons by finite displacements in r²SCAN", "program": "Our DFT code for the forces and phonopy 4.13 for the interpolation, with our own scripts for the force constants and sums", "known_error": "In our tests of r²SCAN, 11 of 136 crystals with a measured structure had an imaginary mode, and in 7 crystals whose lowest mode was at 20i to 73i cm⁻¹, VASP's lay within 9 cm⁻¹ of it."}, "notes": ["The remaining notes are on the crystal's structure and ground state.", "The gap in r²SCAN is typically 20 to 30% too narrow, by our tests."], "caution": "Some of these results are doubtful; see the notes after them.", "structure": {"cell": {"a": 7.483, "b": 5.66, "c": 9.66, "beta": 90.86}, "sites": [["K", "2e", 0.0095, 0.25, 0.1898], ["K", "2e", 0.3003, 0.25, 0.9165], ["K", "2e", 0.8614, 0.25, 0.5956], ["La", "2e", 0.5081, 0.25, 0.2931], ["P", "2e", 0.2971, 0.25, 0.5749], ["P", "2e", 0.7394, 0.25, 0.9153], ["O", "2e", 0.2149, 0.25, 0.4268], ["O", "2e", 0.5027, 0.25, 0.5609], ["O", "2e", 0.6827, 0.25, 0.0689], ["O", "2e", 0.9419, 0.25, 0.9013], ["O", "4f", 0.2376, 0.0268, 0.6536], ["O", "4f", 0.3403, 0.5275, 0.1566]], "relaxed_in": "r²SCAN", "starting_structure": "a calculated one from the Materials Project"}, "values": {"conductivity_W_per_m_K": null}, "ground_state": {"method": "r²SCAN", "program": "our DFT code", "energy_above_hull_meV_per_atom": 0, "magnetic_order": "none"}, "notes_on_the_results": {"notes": ["No conductivity was calculated, since the Boltzmann equation needs every phonon to be real.", "There are imaginary modes at 4 of the 8 wavevectors that were calculated. The lowest calculated mode is 52i cm⁻¹ at Γ. It has 72% of its kinetic energy on O and 15% on La, and moves the atoms mostly along b. O moves furthest. So the crystal would distort at 0 K, unless zero-point motion prevents it. Heat can make such a structure stable, which harmonic phonons can't show."]}, "run_times": {"this_property": ["Our DFT code, r²SCAN single point (28 atoms, 32 k-points): 23 s on 4 vCPUs (AMD EPYC).", "Our DFT code, r²SCAN single point, 214 runs: from 9 s (28 atoms, 32 k-points) to 54 s (56 atoms, 16 k-points) on 16 vCPUs, summing to 66 min.", "Our DFT code, r²SCAN DFPT permittivity and Born charges with their ground state (28 atoms, 24 k-points, further k-points of its own for the field's response): 13 s on 16 vCPUs (AMD EPYC).", "phonopy, phonon spectrum and thermal properties from given force constants (28 atoms): 7 s on 4 vCPUs (AMD EPYC).", "phonopy, phonon density of states from given force constants (28 atoms): 3 s on 4 vCPUs (AMD EPYC).", "Together these used 18 vCPU-hours."]}}